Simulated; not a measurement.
{"formula": "Y5Ru2Au", "space_group": "I4/mcm", "property": "optical response and colour of a metal", "method": {"name": "r²SCAN", "program": "dft", "known_error": "In our tests on 21 metals, its reflectance near 633 nm missed the measured one by 4 percentage points in the median, but by 19 to 28 in copper, TiN and AuAl₂, and in an earlier test by 38 in VN."}, "notes": ["The spectrum is that of independent particles, without local fields or spin–orbit coupling. The free electrons' damping isn't calculated, but taken as 0.1 eV. The transitions between bands are smeared by 0.1 eV, and their lifetimes, which would smooth peaks and dips, are left out.", "A reflectance is a flat surface's at normal incidence, and the colour is that of its mirror reflection in daylight. They and ε are means over polarisations. The film is free-standing and has that mean ε, and the sunlight is AM1.5G. The sphere is far smaller than the wavelength, and a value for a range is a mean over photon energy.", "The lowest plasmon is taken as the first energy at which ε₁ rises through zero with an ε₂ under 2, or under 5 if that zero is sharp. The strongest peak of energy loss can lie far higher. Over 8 eV ε₁ often grazes zero, so the plasmon can be many eV wide, and another zero could have counted. Its energy hasn't been tested against measurement."], "structure": {"cell": {"a": 7.582, "c": 13.499}, "sites": [["Y", "4c", 0, 0, 0], ["Y", "16l", 0.1657, 0.6657, 0.1364], ["Ru", "8h", 0.3636, 0.8636, 0], ["Au", "4a", 0, 0, 0.25]], "relaxed_in": "r²SCAN", "starting_structure": "a calculated one from the Alexandria database"}, "values": {"unscreened_plasma_energy_of_free_electrons_eV": 2.35, "least_unscreened_plasma_energy_over_polarisations_eV": 1.95, "polarisation_of_plasmon_and_onset": "across c", "lowest_plasmon_eV": 12.17, "interband_onset_eV": null, "reflectance_percent": {"450 nm": 56, "550 nm": 60, "633 nm": 58, "650 nm": 58}, "permittivity_at_633_nm": {"ε1": -2.4, "ε2": 24}, "interband_ε2": {"0.5 eV": 62, "0.75 eV": 43, "1 eV": 39, "1.25 eV": 36, "1.5 eV": 33, "2 eV": 24, "3 eV": 12, "5 eV": 5.5}, "plasmonic_quality_−ε1/ε2_at_633_nm": 0.1, "colour_CIELAB": {"L*": 81, "a*": 0, "b*": 3, "C*": 3}, "sunlight_absorbed_by_an_opaque_piece_percent": 40, "daylight_through_a_10_nm_film_percent": 21, "width_of_hyperbolic_range_eV": 0.0, "absorption_of_a_small_sphere_in_water_um2_per_um3": {"400 to 700 nm": 15, "700 to 1350 nm": 4.3}, "mean_interband_ε2_from_800_to_2500_nm": 40}, "ground_state": {"method": "r²SCAN", "program": "dft", "energy_above_hull_meV_per_atom": 11, "magnetic_order": "none"}, "notes_on_the_results": {"notes": ["The free electrons' plasma energy is 2.35 eV (2.5 across c and 1.9 along c). The plasmon is given for light polarised across c, where the crystal conducts best. That polarisation's ε₁ first rises through zero at 0.63 eV, but with an ε₂ of 38 that is too damped to count as a plasmon. The lowest zero that is sharp, or has little loss, is the plasmon at 12.17 eV.", "For light polarised across c, the ε₂ of the transitions between bands is already over 1 at 0.3 eV, the lowest energy that is looked at, so no onset is given. A clear window, in which it stays under 1 just above the plasmon, is looked for only where the plasmon lies under 5 eV.", "At 633 nm, depending on the polarisation, it reflects 59% across c and 57% along c, a contrast of 2 points.", "The absorption of a small sphere of it in water has no strong, clear peak between 0.5 and 5 eV, but rises to 83 μm² per μm³ by 5 eV. The sphere's plasmon needs ε₁ near −3.5 and a small ε₂.", "From 1.21 eV to 1.52 eV, ε₁ is negative for one polarisation and positive for another, and that is the widest of several such stretches. But to count as hyperbolic it has to be larger in size than ε₂ in both, and no such range is 0.05 eV wide. Within that stretch it comes nearest at 1.36 eV, where ε is 7.3 + 37i across c and −7.5 + 37i along c."]}, "run_times": {"this_property": ["r²SCAN single point with independent-particle optics (16 atoms, 200 k-points, 100-point k-mesh for the optics, 285 bands, k·p interpolation between the k-points): 4.3 min on 4 vCPUs (Intel Xeon)."]}}